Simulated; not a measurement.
{"formula": "CN3SO2F3", "space_group": "P2_1/c", "property": "refractive index and optical absorption", "method": {"name": "r²SCAN+rVV10 by independent particles, moved to HSE06's gap, without excitons, local fields, phonons or spin–orbit coupling", "program": "dft", "known_error": "In our tests on three crystals of molecules or rare-gas atoms the refractive index was 6 to 9% too high, partly because their relaxed cells are denser than the measured ones."}, "notes": ["Local fields, which are strong in a molecule or a molecular ion, would lower the index most along its bonds, and can halve the birefringence, though they hardly changed a carbonate's.", "The onsets rest on HSE06's gap, which is too narrow in such crystals, and leave out excitons, which lower a real edge and so take back much of that error, or reverse it. In our two tests, that gap lay 0.3 and 0.4 eV above the measured edge of absorption.", "Coordinates of k are in the reciprocal axes of the conventional cell.", "The remaining notes are on the crystal's structure and ground state.", "In a crystal of molecules, the gap in r²SCAN+rVV10 was typically 35 to 45% narrower than by G₀W₀ in our tests."], "structure": {"cell": {"a": 5.077, "b": 16.397, "c": 6.743, "beta": 106.18}, "sites": [["C", "4e", 0.0933, 0.0809, 0.2298], ["N", "4e", 0.2968, 0.1982, 0.5204], ["N", "4e", 0.4145, 0.1608, 0.6823], ["N", "4e", 0.4639, 0.6323, 0.6698], ["S", "4e", 0.009, 0.6582, 0.1024], ["O", "4e", 0.1224, 0.6129, 0.9648], ["O", "4e", 0.1533, 0.721, 0.2346], ["F", "4e", 0.1145, 0.5295, 0.3378], ["F", "4e", 0.1509, 0.1174, 0.072], ["F", "4e", 0.3122, 0.0404, 0.3394]], "relaxed_in": "r²SCAN+rVV10", "starting_structure": "a measured one from the Crystallography Open Database"}, "values": {"refractive_index_at_long_wavelengths": 1.6, "electronic_permittivity": 2.57, "refractive_index_at_589_nm": 1.62, "refractive_index_at_589_nm_by_polarisation": {"at 23° from a": 1.49, "along b": 1.55, "at 40° from c": 1.82}, "birefringence_at_long_wavelengths": 0.306, "birefringence_at_589_nm": 0.332, "abbe_number": 43, "onset_of_direct_absorption_at_1_per_μm_eV": 6.3, "onset_above_band_gap_eV": 0.08, "onset_of_direct_absorption_at_10_per_μm_eV": 6.33, "direct_absorption_at_589_nm_per_μm": 0, "efficiency_of_an_ideal_solar_cell_0.5_μm_thick_by_direct_absorption_percent": 0.0}, "ground_state": {"method": "r²SCAN+rVV10", "program": "dft", "energy_above_hull_meV_per_atom": 380, "magnetic_order": "none"}, "notes_on_the_results": {"notes": ["Every transition is moved up by 1.16 eV, which makes the least direct gap 6.30 eV, as in HSE06. The band gap in HSE06 is 6.22 eV, and without phonons nothing is absorbed between the two.", "The transition across r²SCAN+rVV10's least direct gap, at a point near k = (0.4, 0.08, 0.28), is forbidden or nearly so: its Kane energy 2|p|²/m is under 0.01 eV. The first transition at that point whose mean Kane energy is 1 eV or more lies 0.28 eV higher. But absorption is strong just above that gap, so the transition across the least direct gap doesn't describe the edge.", "Some polarisation reaches 1 per μm at 6.30 eV, and at 6.64 eV all of them do, a spread of 0.34 eV. The first polarisation lies at 39° from c and the last along b, 90° apart.", "Up to 13 eV, the mean ε₂, smoothed by 0.1 eV, has 6 peaks, of which the lowest in energy and the most prominent are 2.9 at 6.7 eV, 6.5 at 7.3 eV, 2.4 at 8.0 eV and 2.7 at 10.4 eV.", "The remaining notes are on the crystal's structure and ground state.", "Its volume ends 7% smaller than in the measured structure from which it began. The calculation leaves out thermal and zero-point expansion."]}, "run_times": {"this_property": ["HSE06 single point with band energies (40 atoms, 10 k-points, bands at 10 k-points): 64 s on 16 vCPUs (AMD EPYC).", "r²SCAN+rVV10 single point with independent-particle optics (40 atoms, 30 k-points, 233 bands, k·p interpolation between the k-points): 21 s on 16 vCPUs (AMD EPYC).", "r²SCAN+rVV10 single point with independent-particle optics (40 atoms, 30 k-points, 1 k-point for the optics, 74 empty bands): 34 s on 16 vCPUs (Intel Xeon).", "Together these used 32 vCPU-minutes."]}}